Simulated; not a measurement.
{"formula": "Ti2GaN", "space_group": "P6_3/mmc", "property": "the elastic constants, and the bulk, shear and Young's moduli", "method": {"name": "small strains, starting from the crystal as relaxed in revTPSS", "program": "VASP 6.6.1", "run_in": "revTPSS", "as_run": ["VASP strained the relaxed crystal, in revTPSS."], "in_general": "The cell is strained slightly along each independent direction, its atoms are relaxed, and the elastic constants are read from the stresses, in the ground state's own method and magnetic order. The moduli are Hill's means for a dense polycrystal at 0 K. They say how a perfect crystal gives at first, and nothing of when it yields or breaks. Our DFT code, VASP or ABINIT gives the forces and stresses, and our own scripts fit the constants to them. Outside our DFT code they also relax the atoms, and they correct VASP's stress for its cutoff."}, "notes": ["VASP strained the relaxed crystal, in revTPSS."], "structure": {"cell": {"a": 2.985, "c": 13.256}, "sites": [["Ti", "4f", "1/3", "2/3", 0.5873], ["Ga", "2c", "1/3", "2/3", 0.25], ["N", "2a", 0, 0, 0]], "relaxed_in": "revTPSS", "starting_structure": "a calculated one from the Materials Project"}, "values": {"bulk_modulus_in_GPa": 172, "shear_modulus_in_GPa": 120, "Young's_modulus_in_GPa": 292}, "notes_on_the_results": {"notes": ["Elastic constants in GPa (atoms relaxed under strains of about 2%, x along a and y in the plane of a and b): C₁₁ = 326, C₁₂ = 86.3, C₁₃ = 107, C₃₃ = 301, C₄₄ = 133.", "A polycrystal, by Hill's mean: bulk modulus 172 GPa, shear modulus 120 GPa, Young's modulus 292 GPa, Poisson's ratio 0.22."]}, "run_times": {"this_calculation": ["The learned potential PET-OMat, finite-difference Hessian to precondition DFT's relaxation, 4 runs (8 atoms): 7 to 11 s each on 4 vCPUs (Intel Xeon), summing to 38 s.", "VASP, revTPSS relaxation in a fixed cell for the elastic constants, 2 runs (8 atoms, 2,645 k-points, 3 steps): 7.1 to 9.7 min each on 16 vCPUs.", "VASP, revTPSS relaxation in a fixed cell for the elastic constants, 2 runs (8 atoms, 2,645 k-points): 48 min (4 steps) and 50 min (3 steps) on 32 vCPUs (AMD EPYC).", "Together these used 57 vCPU-hours."]}}